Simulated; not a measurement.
{"material": "amorphous Ba₃₄Zr₈Te₅₈ oxide", "nominal_atomic_percent": {"Ba": 12.78, "O": 62.41, "Te": 21.8, "Zr": 3.01}, "how_its_cells_were_made": "The learned potential PET-MAD-S 1.6 cooled 6 melts of about 101 atoms (starting temperature 3400 to 3800 K) at 74 to 84 K/ps, with its pressure corrected to DFT's, to 45% of their starting temperature, and then to 300 K in a few ps. VASP, in r²SCAN+rVV10 without spin, then relaxed each glass's atoms and volume at 0 K. Springs kept the hot anions from pairing. So fast a quench leaves more disorder than a real glass has, and the composition may really crystallise or unmix.", "cell": "Number 3 of 6. One cell's values scatter about the glass's.", "atoms_in_the_cell": {"Ba": 13, "O": 63, "Te": 22, "Zr": 3}, "structure": {"method": "A learned potential's quench, last relaxed in r²SCAN+rVV10 by our DFT code.", "cubic_cell_side_angstrom": 12.185, "positions_angstrom": {"Ba": [[6.84, 1.27, 0.84], [9.94, 11.02, 7.87], [4.6, 3.84, 6.18], [1.27, 1.38, 8.92], [1.05, 9.84, 9.94], [0.96, 10.65, 1.7], [0.63, 5.12, 3.07], [1.32, 1.57, 4.8], [7.89, 7.0, 8.68], [3.66, 7.32, 7.85], [2.25, 6.37, 11.68], [7.77, 9.68, 2.63], [2.6, 1.95, 0.63]], "O": [[11.52, 12.02, 10.02], [6.87, 12.03, 10.11], [5.05, 6.97, 11.88], [4.82, 2.81, 1.75], [8.81, 6.61, 6.37], [1.48, 7.16, 4.55], [2.43, 11.96, 10.76], [1.56, 11.37, 7.4], [4.72, 0.98, 11.59], [7.33, 7.35, 1.31], [10.78, 6.62, 4.43], [12.05, 5.71, 10.89], [2.96, 9.03, 12.09], [4.53, 0.29, 8.85], [8.96, 4.57, 9.17], [5.33, 8.7, 4.07], [2.89, 0.43, 2.93], [2.25, 2.93, 6.96], [6.51, 2.3, 6.83], [0.03, 3.9, 8.4], [8.99, 2.02, 5.58], [2.82, 4.65, 1.37], [3.03, 3.67, 3.97], [1.41, 3.28, 10.88], [0.12, 8.65, 11.97], [11.68, 0.2, 3.37], [8.93, 12.05, 2.96], [1.13, 7.65, 8.51], [9.89, 9.3, 1.06], [4.85, 2.86, 8.75], [4.21, 6.54, 5.24], [3.18, 5.17, 9.37], [8.29, 5.15, 4.06], [5.76, 11.83, 2.67], [6.54, 3.06, 4.28], [6.94, 12.06, 7.22], [3.52, 9.82, 8.69], [5.7, 5.5, 8.48], [3.46, 7.42, 2.21], [11.53, 3.75, 0.54], [7.98, 10.14, 5.51], [10.56, 9.86, 3.86], [10.61, 8.5, 8.93], [8.7, 1.47, 8.43], [3.46, 9.96, 2.49], [7.93, 4.08, 1.43], [10.42, 3.94, 3.08], [0.68, 2.52, 2.5], [7.43, 5.56, 11.18], [9.26, 10.74, 10.43], [4.83, 1.05, 5.02], [6.15, 7.85, 6.71], [11.2, 1.17, 7.14], [11.69, 8.68, 6.41], [3.17, 9.23, 6.05], [11.99, 7.78, 2.29], [9.48, 1.26, 11.68], [7.02, 2.8, 10.33], [0.16, 4.08, 5.55], [12.14, 0.92, 0.4], [7.61, 9.64, 8.28], [7.32, 10.9, 0.35], [1.32, 9.65, 3.99]], "Te": [[6.64, 10.22, 6.78], [4.28, 11.68, 10.57], [7.45, 10.36, 10.78], [4.86, 4.44, 9.78], [10.9, 7.83, 0.7], [11.85, 3.89, 10.75], [11.61, 7.42, 7.82], [1.18, 4.48, 7.05], [11.26, 2.16, 1.65], [6.83, 1.41, 5.18], [8.48, 3.88, 10.8], [9.74, 5.4, 5.36], [4.28, 11.7, 3.77], [6.38, 5.96, 0.63], [4.19, 4.31, 2.63], [8.56, 3.48, 3.08], [10.19, 11.69, 4.26], [9.82, 2.43, 7.25], [10.54, 11.93, 11.62], [3.32, 10.83, 7.12], [4.31, 8.78, 1.17], [5.97, 7.18, 4.97]], "Zr": [[11.97, 8.39, 4.35], [6.49, 1.37, 8.69], [2.95, 8.42, 4.14]]}}, "density": {"method": "The volume that VASP's r²SCAN+rVV10 gave after the learned potential's quench.", "known_error": "It was 4% from the measured density (root mean square) in 45 oxide glasses and dense films.", "g_per_cm3": 5.39}, "thermal_conductivity": {"method": "Calculated by the harmonic theory of Allen and Feldman, in r²SCAN+rVV10 without spin, by our plane-wave PAW DFT code. That relaxed the cell's atoms again at its volume, to 0.003 eV/Å, and found its force constants by perturbation theory, at 500 eV and Γ. They were interpolated to 4×4×4 wavevectors, with the long-ranged forces of the Born charges. A mode's diffusivity sums its couplings to the others by the heat flux, and we gave that sum's delta function a Gaussian's standard deviation of 0.73 meV, which is four spacings of the lower half of the modes. The modes have Bose–Einstein statistics, and the structure is frozen at every temperature. Anharmonicity, the long free paths of sound waves, any electrons' heat and a film's interfaces are left out.", "known_error": "It usually reads low, and it failed its check on films. For about 55 bulk oxide glasses at room temperature, it gave a median 0.8 of the measured value, and 0.65 to 1.1 for eight in ten. About a quarter of those were measured as diffusivities, which we multiplied by our own heat capacities. For 19 oxide and nitride films the median was 0.8 too, but that range was 0.5 to 1.6, and it predicted the changes between one laboratory's films no better than assuming none. In–Zn and In–Ga–Zn oxides read 0.45 to 0.75, and no oxide of Hf or Zr could be checked. Other temperatures are nearly unchecked, and the cold values can be much lower still, as Si₃N₄'s was at 100 K.", "at_300_k_w_per_m_k": 0.396, "along_x_y_and_z_at_300_k_w_per_m_k": [0.396, 0.389, 0.405], "by_temperature_w_per_m_k": {"100 K": 0.273, "150 K": 0.324, "200 K": 0.357, "250 K": 0.38, "300 K": 0.396, "400 K": 0.417, "500 K": 0.429, "600 K": 0.436}}, "dielectric_response": {"method": "Perturbation theory in r²SCAN+rVV10 by our DFT code, on a shifted 2×2×2 mesh, with the ions' part from the harmonic modes at Γ. One soft mode can dominate that part in a cell.", "known_error": "These weren't themselves checked against measurements. In 356 oxide cells both constants were a median 2% above those of a method in VASP, whose static constant erred by about 25% against measured oxides. That one was 1.6 to 1.8 times too high for five of nine films with much La or Zr, and only 0.4 to 0.6 of the four highest measured constants, those of Nb₂O₅, SrTa₂O₆, LaLuO₃ and a bismuth borate.", "electronic_dielectric_constant": 3.83, "static_dielectric_constant": 16.8, "mean_born_charges_e": {"Ba": 2.85, "O": -2.01, "Te": 3.36, "Zr": 5.23}}, "run_times": ["r²SCAN+rVV10 relaxation, perturbation theory with a field and Allen–Feldman sums in our DFT code (101 atoms): 817 s on 16 vCPUs (AMD EPYC)."]}